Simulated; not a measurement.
{"formula": "C6H10NO5P", "space_group": "P-1", "property": "effective masses", "method": {"name": "r²SCAN+rVV10 without spin–orbit coupling or phonons, as the bare bands' conductivity masses, averaged over each edge's carriers at 300 K", "program": "The DFT code and BoltzTraP2 26.3.1"}, "notes": ["A carrier's mass is the harmonic mean over directions.", "The distance to the next band is the least at one k-point, among the states within 0.1 eV of the edge.", "Coordinates of k are in the reciprocal axes of the conventional cell.", "The remaining notes are on the crystal's structure and ground state.", "In a crystal of molecules, the gap in r²SCAN+rVV10 was typically 35 to 45% narrower than by G₀W₀ in our tests."], "caution": "Some of these results are doubtful; see the notes after them.", "values": {"electron_mass_mₑ": 4.9, "electron_masses_by_direction_mₑ": {"at 12° from b": 2.5, "at 14° from the normal to the bc plane": 6.7, "at 8° from the normal to the ab plane": 18}, "electron_density_of_states_mass_mₑ": 4.8, "effective_density_of_conduction_states_at_300_K_per_cm3": 2.7e+20, "conduction_bottom_at": "zone-boundary point k = (0, 0, 0.5)", "distance_to_the_next_conduction_band_eV": 0.3, "hole_mass_mₑ": 9.0, "hole_masses_by_direction_mₑ": {"at 11° from a": 5.2, "at 14° from the normal to the ac plane": 12, "at 11° from the normal to the ab plane": 18}, "hole_density_of_states_mass_mₑ": 8.6, "effective_density_of_valence_states_at_300_K_per_cm3": 6.3e+20, "valence_top_at": "near k = (0.06, 0.44, 0.29)", "distance_to_the_next_valence_band_eV": 0.03}, "structure": {"cell": {"a": 7.686, "b": 7.723, "c": 8.227, "alpha": 63.67, "beta": 68.36, "gamma": 69.42}, "sites": [["C", "2i", 0.0161, 0.3288, 0.2779], ["C", "2i", 0.13, 0.0921, 0.7411], ["C", "2i", 0.1471, 0.1319, 0.54], ["C", "2i", 0.157, 0.2271, 0.1703], ["C", "2i", 0.29, 0.0226, 0.4372], ["C", "2i", 0.2965, 0.0723, 0.2514], ["H", "2i", 0.0995, 0.5507, 0.7704], ["H", "2i", 0.081, 0.9537, 0.8297], ["H", "2i", 0.0947, 0.636, 0.4709], ["H", "2i", 0.1242, 0.7532, 0.1566], ["H", "2i", 0.1581, 0.2657, 0.0265], ["H", "2i", 0.2741, 0.0647, 0.7558], ["H", "2i", 0.3938, 0.9, 0.5051], ["H", "2i", 0.378, 0.3928, 0.6128], ["H", "2i", 0.4092, 0.9891, 0.1703], ["H", "2i", 0.3905, 0.6499, 0.9179], ["P", "2i", 0.4647, 0.556, 0.242], ["O", "2i", 0.0128, 0.2509, 0.7986], ["O", "2i", 0.3223, 0.4831, 0.4291], ["O", "2i", 0.3712, 0.6989, 0.0835], ["O", "2i", 0.4086, 0.3342, 0.74], ["O", "2i", 0.3886, 0.6272, 0.8057], ["N", "2i", 0.0163, 0.28, 0.4563]], "relaxed_in": "r²SCAN+rVV10", "starting_structure": "a measured one from the Crystallography Open Database"}, "ground_state": {"method": "r²SCAN+rVV10", "program": "dft", "energy_above_hull_meV_per_atom": 145, "magnetic_order": "none"}, "notes_on_the_results": {"notes": ["HSE06 puts the valence top at zone-boundary point k = (0, 0.5, 0.5), so the holes' masses may differ from these.", "The remaining notes are on the crystal's structure and ground state.", "Its volume ends 7% smaller than in the measured structure from which it began. The calculation leaves out thermal and zero-point expansion."], "on_the_method": {"known_error": "We have no test on crystals of molecules or on bands as narrow as its electrons' and holes', whose masses depend strongly on the functional, and whose real carriers often hop as small polarons."}}, "run_times": {"this_property": ["r²SCAN+rVV10 single point with band energies, 6 runs (46 atoms, 3×3×3 k-mesh): from 8 s (bands at 20 k-points) to 51 s (bands at 320 k-points) on 16 vCPUs, summing to 2.3 min.", "BoltzTraP2, band interpolation and Boltzmann transport (46 atoms, 9 bands, 355 irreducible k-points): 7 s on 4 vCPUs (AMD EPYC).", "Together these used 38 vCPU-minutes."]}}